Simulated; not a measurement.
{"title": "First ligand exchange, on hydroxylated monoclinic HfO₂(-111), with 2.3 terminal OH and 2.3 bridging OH per nm²: SiCl₄ binds at O–H and loses Cl as HCl", "sort": "first ligand exchange", "process": "Steps of this sort occur in a precursor's half-cycle of atomic layer deposition. These molecules and this surface are one of many combinations that were calculated for comparison, and need not be a working process.", "equation": "O–H* + SiCl₄ → O–SiCl₃* + HCl", "notation": "A star marks what is bound to the surface.", "surface": "hydroxylated monoclinic HfO₂(-111), with 2.3 terminal OH and 2.3 bridging OH per nm²", "molecules": ["SiCl₄, silicon tetrachloride", "HCl, hydrogen chloride"], "series": [{"series": "on several surfaces: SiCl₄ binds at X–H and loses Cl as HCl", "what_changes": "the surface", "here": "hydroxylated monoclinic HfO₂(-111), with 2.3 terminal OH and 2.3 bridging OH per nm²"}, {"series": "on hydroxylated monoclinic HfO₂(-111), with 2.3 terminal OH and 2.3 bridging OH per nm²: MCl₄ binds at O–H and loses Cl as HCl", "what_changes": "the central atom M", "here": "Si"}, {"series": "on hydroxylated monoclinic HfO₂(-111), with 2.3 terminal OH and 2.3 bridging OH per nm²: SiL₄ binds at O–H and loses L as HL", "what_changes": "the ligand L", "here": "Cl"}, {"series": "on hydroxylated monoclinic HfO₂(-111), with 2.3 terminal OH and 2.3 bridging OH per nm²: a precursor of Si binds at O–H and loses Cl as HCl", "what_changes": "the rest of the precursor", "here": "SiCl₄"}, {"series": "on hydroxylated monoclinic HfO₂(-111), with 2.3 terminal OH and 2.3 bridging OH per nm²: SiCl₄ loses one Cl after another, the first as it arrives from the gas", "what_changes": "the number of ligands already lost", "here": 0}], "method": {"slab": "The slab was cut from the bulk crystal, with 3 trilayers, of which the lowest is held. Water was split on it, at places that were sought with the learned potential PET-MAD and ranked in r²SCAN+rVV10. Its back has the same ending, which is held too. The cell has r²SCAN+rVV10's own lattice constants. A terminal OH can lean over to bridge two Hf at almost no change of energy, so an adsorbate can move it. On the like face of ZrO₂ every OH is bridging. For this record DFT relaxed all but the 45 held atoms of the slab's 126 (Hf₃₆H₁₂O₇₈), in a periodic cell of 11.87 by 12.09 Å at 114° (1.31 nm²) that is 27.5 Å high.", "dft": "Plane-wave PAW DFT in our DFT code, with a cutoff of 540 eV (around which the plane waves fade out), the Γ point alone, Gaussian smearing of 0.01 eV and a dipole correction. Each gas is one molecule in a box, at the same cutoff. Structures were converged on r²SCAN+rVV10's own forces, to 0.03 eV/Å unless a doubt says otherwise, by our optimiser, in which a learned potential only chooses the next point. Each energy is then a single point with a search for lower electronic states, magnetic ones included. The values in HSE06-D3(BJ), rev-vdW-DF2, RPBE and ωB97M-V are such single points on r²SCAN+rVV10's structures, and not those methods' own minima or saddles. RPBE has no dispersion term, so can put a state that dispersion binds, as it does a large adsorbed molecule, far too high.", "search": "Paths were searched with the potential PET-MAD (PET-MAD-S 1.6, learned from r²SCAN without spin), with D3(BJ) added. From 16 choices of reacting atoms it relaxed 224 poses with the bonds half made, tried to climb from 32 of them to saddles, and drove the bonds from 20 other starts, and found 6 paths, repeats included. The choices were of these sorts: at an OH bonded to one Hf, with that group's own hydrogen; at an OH bonded to two Hf, with that group's own hydrogen; at an OH bonded to two Hf, with the proton of a neighbour, an OH bonded to one Hf; at an OH bonded to one Hf, with the proton of a neighbour, an OH bonded to two Hf; at an O atom bonded to three Hf, with the proton of a neighbour, an OH bonded to two Hf; at an O atom bonded to three Hf, with the proton of a neighbour, an OH bonded to one Hf. A second learned potential made 173 further searches for saddles and relaxed 200 poses of the adsorbed gas. 4 of the lowest paths were then tried in DFT. The record gives one that runs downhill from the gas if there is one, and otherwise the lowest, preferring those without side reactions. A lower path, or another reaction altogether, may exist. Any barrier between the gas and the path's start wasn't searched for in DFT.", "zero_point_terms": "They are harmonic, from the vibrations of 11 atoms at and around the reacting bonds, with all the others held. Each is for r²SCAN+rVV10's own states, and needn't suit a method whose value is between others.", "warnings": "The optimiser's points go through the program's interface for dynamics, which can warn of a trajectory's energy whenever the search jumps to an unrelated structure. A real change of electronic state at a given structure shows against its single point, and is then listed as a doubt."}, "known_errors": ["This sort of step missed our check against measurements. Against 4 measured apparent activation energies, of silanes with silica's OH and of water with Al–CH₃, with zero-point terms added, r²SCAN+rVV10 was off by 0.27 eV on average (31% of their mean size), and too low in 2. On the same structures the error was 0.26 eV (30%) in HSE06-D3(BJ), 0.28 eV (33%) in rev-vdW-DF2, 0.48 eV (56%) in RPBE. Of 5 differences over 0.3 eV between those cases, r²SCAN+rVV10 had the right sign in 3, and was off by 0.45 eV (55%) on average. One reference was measured in supercritical CO₂, and one is our slope through two measured rates. No barrier of a metal precursor, or on a nitride, was checked. As a rough test of energies, one molecule's ligand exchanges in r²SCAN+rVV10 released this share of a whole cycle's measured heat, which includes the film's condensation: 72% for Al₂O₃.", "In 97 random steps of this kind, searched with one potential, a second search with twice the tries found a path more than 0.1 eV lower, or one with no barrier, in 16, where barriers averaged 0.9 eV. Three slower ones hadn't ended, and neither search can find a mechanism that wasn't among its routes.", "On our structures, mostly of non-metals, VASP's single points repeated 133 of r²SCAN+rVV10's barriers to 0.008 eV on average (1% of their mean size), and 159 reaction energies to 0.012 eV (1%). A finer k-mesh moved such values by under 0.01 eV on average (under 1%), and by 0.17 eV at most.", "Energies are electronic ones, extrapolated to no smearing, with no zero-point, thermal or entropy terms and no spin–orbit coupling. They hold for this slab and coverage, and the slab's size wasn't varied for this case."], "doubts": ["Some of these results are doubtful; see the notes after them."], "reacting_bonds": {"site_and_mechanism": "at an O atom bonded to three Hf, with the proton of a neighbour, an OH bonded to one Hf", "bonds_to_form": ["H124–Cl129", "Si127–O109"], "bonds_to_break": ["O121–H124", "Si127–Cl129"]}, "outcome": "No saddle was found. The path rose to a shallow minimum 1.16 eV above its start. So as far as it was followed, the step needs only the rise to the products apart. The rest of the way to the gas wasn't calculated.", "values": [{"quantity": "rise with no saddle", "definition": "The energy of the products apart less that of the path's start. r²SCAN+rVV10 found no saddle on the way. The other methods didn't test for one.", "eV": {"r²SCAN+rVV10": 1.51, "HSE06-D3(BJ)": 1.52, "rev-vdW-DF2": 1.28, "RPBE": 0.81, "ωB97M-V": 1.48}, "agreement": "The slab's 4 methods with dispersion span 0.24 eV, or 16% of r²SCAN+rVV10's value.", "zero_point_term_to_add_eV": {"r²SCAN+rVV10": -0.16}}, {"quantity": "reaction energy", "definition": "The energy of the products apart less that of the reactants apart. It's negative where the step releases energy. The surface after was relaxed from this path's end, and may not be in its lowest form.", "eV": {"r²SCAN+rVV10": -1.31, "HSE06-D3(BJ)": -1.54, "rev-vdW-DF2": -1.05, "RPBE": 0.02, "ωB97M-V": -1.38}, "agreement": "The slab's 4 methods with dispersion agree on the sign, and span 0.49 eV, or 37% of r²SCAN+rVV10's value.", "zero_point_term_to_add_eV": {"r²SCAN+rVV10": -0.09}}, {"quantity": "reaction energy before anything leaves", "definition": "The energy of the path's end less that of the reactants apart.", "eV": {"r²SCAN+rVV10": -1.66, "HSE06-D3(BJ)": -1.92, "rev-vdW-DF2": -1.37, "RPBE": -0.06, "ωB97M-V": -1.65}, "agreement": "The slab's 4 methods with dispersion agree on the sign, and span 0.55 eV, or 33% of r²SCAN+rVV10's value. RPBE, without dispersion, has the same sign as r²SCAN+rVV10.", "zero_point_term_to_add_eV": {"r²SCAN+rVV10": -0.05}}, {"quantity": "desorption energy of what leaves", "definition": "The energy of the products apart less that of the path's end. It includes the surface's relaxation afterwards, and no barrier to it was searched for.", "eV": {"r²SCAN+rVV10": 0.35, "HSE06-D3(BJ)": 0.39, "rev-vdW-DF2": 0.31, "RPBE": 0.07, "ωB97M-V": 0.26}, "agreement": "The slab's 4 methods with dispersion agree on the sign, and span 0.13 eV, or 37% of r²SCAN+rVV10's value. RPBE, without dispersion, has the same sign as r²SCAN+rVV10.", "zero_point_term_to_add_eV": {"r²SCAN+rVV10": -0.04}}], "notes": ["A separate search over sites and conformers found no product of this equation alone that lies more than 0.05 eV below this path's."], "states": {"about": "All of these are r²SCAN+rVV10's, unless a key names another method. An atom's number is its place in the cell, and a bonded neighbour is any atom within about 1.3 times the sum of the covalent radii, which at a saddle can be a mere contact. Energies count from the surface before the step, with any arriving gas far away. Stiff vibrations are the harmonic ones above 1300 cm⁻¹, of the atoms around the reacting bonds alone. A slab's gap and edges are those of the whole thin slab at its k-points, surface states and underside included, so they aren't the material's own. Where a molecule has no bound empty level, its LUMO is a state of its box. The dipole is the whole cell's, and is positive where its positive end is on top.", "in_order": [{"state": "the surface before the step", "is": "a minimum", "lengths_Å": {"O121–H124": 0.96}, "stiff_vibrations_per_cm": [3841], "bonded_neighbours_Å": {"O109": "Hf107 2.16, Hf100 2.16, Hf97 2.19", "O121": "H124 0.96, Hf97 2.03", "H124": "O121 0.96"}, "bader_charges_e": {"O109": -1.38, "O121": -1.25, "H124": 0.57}, "gap_eV": {"r²SCAN+rVV10": 4.86, "HSE06-D3(BJ)": 5.98}, "band_edges_from_the_vacuum_eV": {"r²SCAN+rVV10": {"highest_filled": -7.01, "lowest_empty": -2.15}, "HSE06-D3(BJ)": {"highest_filled": -7.74, "lowest_empty": -1.76}}, "dipole_e_Å": 0.01}, {"state": "the arriving gas", "is": "a molecule of SiCl₄", "lengths_Å": {"Si127–Cl129": 2.02}, "bonded_neighbours_Å": {"Si127": "Cl130 2.02, Cl129 2.02, Cl131 2.02, Cl128 2.02", "Cl129": "Si127 2.02"}, "bader_charges_e": {"Si127": 3.03, "Cl129": -0.76}, "homo_lumo_gap_eV": {"r²SCAN+rVV10": 7.08, "HSE06-D3(BJ)": 7.89}}, {"state": "the path's start", "is": "a minimum", "energy_eV": -2.82, "lengths_Å": {"H124–Cl129": 3.43, "Si127–O109": 1.74, "O121–H124": 0.97, "Si127–Cl129": 5.64}, "stiff_vibrations_per_cm": [3761], "bonded_neighbours_Å": {"O109": "Si127 1.74, Hf97 2.29, Hf107 2.32, Hf100 2.46", "O121": "H124 0.97, Si127 1.70, Hf97 2.21", "H124": "O121 0.97", "Si127": "O121 1.70, O109 1.74, Cl128 2.13, Cl130 2.13, Cl131 2.14", "Cl129": "Hf108 2.48"}, "bader_charges_e": {"O109": -1.53, "O121": -1.43, "H124": 0.64, "Si127": 3.13, "Cl129": -0.72, "sum over the atoms from the gas": 0.17}, "gap_eV": {"r²SCAN+rVV10": 4.52, "HSE06-D3(BJ)": 5.54}, "dipole_e_Å": -0.45, "other_bonds_since_the_reactants": "Hf100–Cl128, Hf107–Cl131, Hf108–Cl129 and O121–Si127 formed"}, {"state": "the path's end", "is": "a minimum", "energy_eV": -1.66, "lengths_Å": {"H124–Cl129": 1.33, "Si127–O109": 1.77, "O121–H124": 3.05, "Si127–Cl129": 4.14}, "stiff_vibrations_per_cm": [2319], "bonded_neighbours_Å": {"O109": "Si127 1.77, Hf107 2.28, Hf100 2.31, Hf97 2.35", "O121": "Si127 1.61, Hf97 2.03", "H124": "Cl129 1.33", "Si127": "O121 1.61, O109 1.77, Cl128 2.16, Cl131 2.17, Cl130 2.20", "Cl129": "H124 1.33"}, "bader_charges_e": {"O109": -1.53, "O121": -1.5, "H124": 0.38, "Si127": 3.12, "Cl129": -0.42}, "gap_eV": {"r²SCAN+rVV10": 4.79, "HSE06-D3(BJ)": 5.88}, "dipole_e_Å": -0.5, "other_bonds_since_the_reactants": "Hf100–Cl128, Hf107–Cl131 and O121–Si127 formed"}, {"state": "the surface after the step", "is": "a minimum", "lengths_Å": {"Si127–O109": 1.8}, "bonded_neighbours_Å": {"O109": "Si127 1.80, Hf107 2.29, Hf100 2.31, Hf97 2.32", "O121": "Si127 1.63, Hf97 2.05", "Si127": "O121 1.63, O109 1.80, Cl130 2.12, Cl128 2.17, Cl131 2.19"}, "bader_charges_e": {"O109": -1.52, "O121": -1.51, "Si127": 3.12}, "gap_eV": {"r²SCAN+rVV10": 4.56, "HSE06-D3(BJ)": 5.62}, "band_edges_from_the_vacuum_eV": {"r²SCAN+rVV10": {"highest_filled": -7.52, "lowest_empty": -2.96}, "HSE06-D3(BJ)": {"highest_filled": -8.18, "lowest_empty": -2.56}}, "dipole_e_Å": -0.55, "other_bonds_since_the_reactants": "Hf100–Cl128, Hf107–Cl131 and O121–Si127 formed"}, {"state": "the leaving gas", "is": "a molecule of HCl", "lengths_Å": {"H124–Cl129": 1.28}, "stiff_vibrations_per_cm": [2973], "bonded_neighbours_Å": {"H124": "Cl129 1.28", "Cl129": "H124 1.28"}, "bader_charges_e": {"H124": 0.29, "Cl129": -0.29}, "homo_lumo_gap_eV": {"r²SCAN+rVV10": 7.77, "HSE06-D3(BJ)": 8.29}}]}, "structures": {"about": "Positions in Å of the reacting groups and the atoms that hold them, with the vacuum along +z. The slab is periodic in its plane, so two bonded atoms may be printed a cell apart. The minima and saddles are r²SCAN+rVV10's.", "the path's start": "Hf97 -3.68 9.30 14.69; Hf100 -1.06 6.76 14.85; Hf107 -0.57 10.93 15.12; Hf108 -6.91 7.18 15.23; O109 -1.67 8.97 15.73; O121 -3.68 8.88 16.86; H124 -4.41 8.71 17.48; Si127 -2.07 8.85 17.41; Cl128 -0.86 7.11 17.58; Cl129 -7.43 7.11 17.64; Cl130 -2.72 8.66 19.44; Cl131 -1.26 10.80 17.77", "the path's end": "Hf97 -3.68 9.31 14.80; Hf100 -1.08 6.80 14.87; Hf107 -0.57 10.92 15.13; Hf108 -6.87 7.15 15.04; O109 -1.53 8.93 15.66; O121 -3.68 8.96 16.79; H124 -3.88 7.18 19.26; Si127 -2.15 8.89 17.32; Cl128 -1.01 7.08 17.60; Cl129 -4.62 6.09 19.12; Cl130 -2.69 8.81 19.45; Cl131 -1.23 10.81 17.70"}, "notes_on_the_results": {"doubts": ["The path's start is a minimum at -2.82 eV in r²SCAN+rVV10, in which Si127–Cl129 parted already. No saddle was located for that, and the path covers only the way on from there."]}, "run_times": ["search for the step's paths with the learned potential PET-MAD and D3(BJ) (131 atoms): 7,822 s on 16 vCPUs (AMD EPYC).", "first guesses at the step's saddles with the learned potential PET-MAD and D3(BJ) (131 atoms): 413 s on 16 vCPUs (AMD EPYC).", "searches for saddles and their ends with a learned potential, and not DFT, 3 runs (131 atoms): 20 to 379 s each on one shared H100.", "turning groups about their bonds, with no energies: 2 s on 4 vCPUs (AMD EPYC).", "relaxations with a learned potential, and not DFT, 2 runs (129 to 131 atoms): 25 to 50 s each on one shared H100.", "checks of the proposed structures with the learned potential PET-MAD and D3(BJ), 2 runs (131 atoms): 39 to 346 s each on 8 vCPUs (AMD EPYC).", "r²SCAN+rVV10 relaxation in our DFT code, with the learned potential PET-MAD choosing the steps, 10 runs (126 to 131 atoms): 44 to 366 s each on 16 vCPUs (AMD EPYC, AMD EPYC 9755, Intel Xeon, Intel Xeon 6975P-C).", "r²SCAN+rVV10 single point in our DFT code, with a search for lower electronic states, 12 runs (126 to 131 atoms): 99 to 424 s each on 16 vCPUs (AMD EPYC, AMD EPYC 9755, Intel Xeon).", "r²SCAN+rVV10 relaxation of a molecule in our DFT code, with the learned potential PET-MAD choosing the steps, 2 runs (2 to 5 atoms): 14 to 17 s each on 8 vCPUs (AMD EPYC, AMD EPYC 9755).", "r²SCAN+rVV10 single point of a molecule in our DFT code, with a search for lower electronic states, 2 runs (2 to 5 atoms): 19 to 41 s each on 8 vCPUs (AMD EPYC, AMD EPYC 9755).", "r²SCAN+rVV10 search for saddles and their ends in our DFT code, with the learned potential PET-MAD choosing the steps (131 atoms): 1,528 s on 16 vCPUs (AMD EPYC).", "search for the lowest product with the learned potential PET-MAD and D3(BJ) (131 atoms): 264 s on 16 vCPUs (Intel Xeon).", "rev-vdW-DF2 single point of a molecule in our DFT code, with a search for lower electronic states, 2 runs (2 to 5 atoms): 16 to 31 s each on 8 vCPUs (AMD EPYC, AMD EPYC 9755).", "RPBE single point of a molecule in our DFT code, with a search for lower electronic states, 2 runs (2 to 5 atoms): 9 to 14 s each on 8 vCPUs (AMD EPYC, AMD EPYC 9755).", "HSE06-D3(BJ) single point of a molecule in our DFT code, with a search for lower electronic states, 2 runs (2 to 5 atoms): 19 to 24 s each on 8 vCPUs (AMD EPYC, AMD EPYC 9755).", "ωB97M-V single point of a molecule in our DFT code, with a search for lower electronic states, 2 runs (2 to 5 atoms): 65 to 73 s each on 8 vCPUs (AMD EPYC, AMD EPYC 9755).", "rev-vdW-DF2 single point in our DFT code, with a search for lower electronic states (126 atoms): 54 s on 16 vCPUs (AMD EPYC).", "RPBE single point in our DFT code, with a search for lower electronic states (126 atoms): 48 s on 16 vCPUs (AMD EPYC).", "HSE06-D3(BJ) single point in our DFT code, with a search for lower electronic states (126 atoms): 24 s on one H200.", "ωB97M-V single point in our DFT code, with a search for lower electronic states (126 atoms): 51 s on one H200.", "rev-vdW-DF2 single points on 3 structures in our DFT code, with a search for lower electronic states (131 atoms): 229 s on 16 vCPUs (AMD EPYC).", "RPBE single points on 3 structures in our DFT code, with a search for lower electronic states (131 atoms): 134 s on 16 vCPUs (AMD EPYC).", "HSE06-D3(BJ) single points on 3 structures in our DFT code, with a search for lower electronic states (131 atoms): 2,135 s on 16 vCPUs (AMD EPYC).", "ωB97M-V single points on 3 structures in our DFT code, with a search for lower electronic states (131 atoms): 13,163 s on 16 vCPUs (Intel Xeon).", "r²SCAN+rVV10 force constants by finite differences in our DFT code, 4 runs (126 to 131 atoms): 342 to 1,167 s each on 16 vCPUs (AMD EPYC, AMD EPYC 9755).", "r²SCAN+rVV10 force constants by finite differences in our DFT code, 2 runs (2 to 5 atoms): 69 to 89 s each on 8 vCPUs (AMD EPYC, AMD EPYC 9755)."]}